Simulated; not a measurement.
{"formula": "Li2ZrN2", "space_group": "P-3m1", "property": "elastic stiffness", "method": {"name": "r²SCAN, from the stresses under strains of about 1% with the atoms relaxed, at 0 K", "program": "dft", "known_error": "In our tests of r²SCAN on semiconductors and insulators without moments, the bulk modulus was typically 6% from the measured one (167 crystals), and the shear modulus 4%, mostly too high (57)."}, "notes": ["The constants are the independent ones, in Voigt's notation, with x along a and y in the plane of a and b.", "The first three moduli are a polycrystal's, as Hill's means of Reuss's and Voigt's bounds, and they give the sound speeds and the Debye temperature. The hydrostatic bulk modulus is a single crystal's, in the limit of zero pressure. The minimum conductivity is Cahill's estimate of what vibrations alone would carry in the same solid fully disordered, at high temperature, and isn't the crystal's.", "An elastically stable crystal can still have unstable vibrations.", "The remaining notes are on the crystal's structure and ground state.", "The gap in r²SCAN is typically 20 to 30% too narrow, by our tests."], "values": {"bulk_modulus_GPa": 143, "shear_modulus_GPa": 122, "young_modulus_GPa": 285, "poisson_ratio": 0.17, "elastically_stable": true, "elastic_constants_GPa": {"C11": 372, "C12": 69.6, "C13": 57.3, "C33": 216, "C44": 110, "C14": -21.7}, "density_g_per_cm3": 4.37, "hydrostatic_bulk_modulus_GPa": 138, "bulk_modulus_bounds_GPa": [138, 148], "shear_modulus_bounds_GPa": [118, 126], "universal_anisotropy_index": 0.4, "bulk_over_shear_modulus": 1.17, "young_moduli_along_x_y_z_GPa": [343, 343, 201], "linear_compressibilities_along_x_y_z_per_TPa": [1.79, 1.79, 3.69], "longitudinal_sound_speed_km_per_s": 8.36, "transverse_sound_speed_km_per_s": 5.28, "mean_sound_speed_km_per_s": 5.81, "debye_temperature_K": 800, "minimum_lattice_thermal_conductivity_W_per_m_K": 2.3}, "structure": {"cell": {"a": 3.279, "c": 5.428}, "sites": [["Li", "2d", "1/3", "2/3", 0.3842], ["Zr", "1a", 0, 0, 0], ["N", "2d", "1/3", "2/3", 0.777]], "relaxed_in": "r²SCAN", "starting_structure": "a calculated one from the Materials Project"}, "ground_state": {"method": "r²SCAN", "program": "dft", "energy_above_hull_meV_per_atom": 0, "magnetic_order": "none"}, "run_times": {"this_property": ["r²SCAN relaxation in a fixed cell for the elastic constants, 4 runs (5 atoms, 450 k-points, 4 steps): 8 to 13 s each on 4 vCPUs (AMD EPYC), summing to 43 s."]}}